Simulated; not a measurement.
{"formula": "C12H12N2O16Yb2", "space_group": "P-1", "property": "relaxed structure and formation energy", "method": {"name": "r²SCAN+rVV10", "program": "dft", "known_error": "On molecular and organic crystals with hydrogen in our tests, none with a Hubbard U, it put 14 formation energies 0.1 eV per atom below their measured enthalpies, and made volumes 5% too small, on average."}, "notes": ["The values with spin–orbit coupling rest on a further run, with no atom moved and the spins started along c. All the others leave it out.", "The hull is built from a list of measured and predicted phases of these elements, in the same method. Most of those were relaxed by a learned potential and then loosely by DFT, which in a few left the potential's cell as it was.", "The formula unit of a net moment is YbC₆O₈NH₆.", "The formation energy leaves out zero-point energy, which matters with so much hydrogen.", "An organic compound can lie far above the hull and still keep, since its bonds change only over high barriers.", "The groups are judged by their atoms' distances, and leave out bonds to metals.", "A label such as H1 counts that element's sites, in the structure's order.", "The formation energy is relative to N₂ molecules, H₂ molecules, fcc Yb, graphite and O₂ molecules.", "Our list of phases has no other structure of this formula, so none was compared.", "r²SCAN binds trivalent Yb too weakly, by about 0.6 eV for each Yb atom beyond its usual error, and divalent YbCl₂ by 0.4, in our tests against measurement. It also puts Yb's filled 4f levels too high, which narrows the gap of a compound of divalent Yb or closes it.", "Beside the open 4f shell of trivalent Ce, Eu or Yb, the gap in r²SCAN+rVV10 usually opens at the 4f levels, and was 4 to 8 times too narrow in our tests on five oxides.", "r²SCAN+rVV10 can choose the wrong magnetic order, or give one to a crystal that really has none."], "caution": "Some of these results are doubtful; see the notes after them.", "values": {"formation_energy_eV_per_atom": -1.118, "energy_above_hull_meV_per_atom": 118, "cohesive_energy_eV_per_atom": 5.21, "band_gap_eV": 0.88, "gap_is_direct": false, "least_direct_gap_eV": 0.89, "density_g_per_cm3": 3.1, "volume_Å3_per_atom": 9.57, "magnetic_order": "antiferromagnetic", "kind_of_order_is_decided_in_this_method": false, "net_moment_μB_per_formula_unit": 0.0, "formation_energy_with_spin_orbit_eV_per_atom": -1.123, "band_gap_with_spin_orbit_eV": 0.82, "covalent_groups_of_non_metals_per_formula_unit": {"C8H8N2O6": 1, "H2O": 2, "C2O4": 2}, "dimensions_of_bonding": 3, "is_polar": false, "nearest_neighbours_Å": {"H–O": 0.97, "H–C": 1.09, "C–O": 1.25, "N–C": 1.33, "Yb–O": 2.22}, "neighbours": {"N": "3 C (1 at 1.33 and 2 at 1.45 Å)", "H1, H2, H5 and H6": "1 C at 1.09 to 1.10 Å", "H3 and H4": "1 O at 0.97 to 0.99 Å, facing 1 O at 1.77 to 1.89 Å (O–H···O 158 to 167°)", "Yb": "8 O at 2.22 to 2.43 Å [YbO₈ square antiprism]", "C1 and C2": "2 H at 1.09 to 1.10 Å (107° apart), 1 N at 1.45 Å and 1 C at 1.50 to 1.52 Å (N–C–C 113 to 117°)", "C3": "1 O at 1.25 Å, 1 N at 1.33 Å (O–C–N 122°) and 1 C at 1.50 Å", "C4, C5 and C6": "2 O at 1.25 to 1.26 Å (124 to 127° apart) and 1 C at 1.52 to 1.54 Å", "O1": "2 H at 0.97 and 0.99 Å (106° apart) and 1 Yb at 2.33 Å", "O2, O3, O4, O5, O6, O7 and O8": "1 C at 1.25 to 1.26 Å and 1 Yb at 2.22 to 2.43 Å"}, "lowest_mixture_of_other_formulas": [{"formula": "NH4HCO3", "space_group": "Pccn", "share_of_atoms": 0.455, "formation_energy_eV_per_atom": -0.965, "structure_is_from": "the Materials Project"}, {"formula": "Yb(CO3)(OH)", "space_group": "P2_12_12_1", "share_of_atoms": 0.318, "formation_energy_eV_per_atom": -2.209, "structure_is_by_analogy": true}, {"formula": "C", "share_of_atoms": 0.159}, {"formula": "CO2", "space_group": "Pa-3", "share_of_atoms": 0.068, "formation_energy_eV_per_atom": -1.384, "structure_is_from": "the Materials Project"}], "energy_above_that_mixture_meV_per_atom": 118}, "measured": ["Measured at 298 K: a = 6.665 Å, b = 7.781 Å, c = 9.076 Å, α = 95.80°, β = 109.93° and γ = 93.59° (Kong et al., Dalton Transactions, 2009; COD 7000685). The relaxed volume is 3.9% smaller. In the measured cell, the relaxed fractional coordinates put every atom but H within 0.22 Å of its measured place, and every H within 0.38 Å. A measured place of H is often rough, above all where it was found with X-rays, which hardly see H and put it too near the atom that it is bonded to.", "Measured: volume 9.95 Å³/atom (298 K, diffraction)."], "structure": {"cell": {"a": 6.568, "b": 7.71, "c": 9.059, "alpha": 95.75, "beta": 111.7, "gamma": 94.32}, "sites": [["N", "2i", 0.0673, 0.375, 0.4091], ["H", "2i", 0.0178, 0.8289, 0.7823], ["H", "2i", 0.0392, 0.7783, 0.4504], ["H", "2i", 0.063, 0.4357, 0.9044], ["H", "2i", 0.1047, 0.2387, 0.8846], ["H", "2i", 0.2423, 0.2923, 0.2705], ["H", "2i", 0.2491, 0.7394, 0.6285], ["Yb", "2i", 0.3794, 0.7653, 0.2155], ["C", "2i", 0.0983, 0.6787, 0.5287], ["C", "2i", 0.1277, 0.2351, 0.3193], ["C", "2i", 0.1638, 0.5387, 0.4341], ["C", "2i", 0.2401, 0.0994, 0.4229], ["C", "2i", 0.3888, 0.0364, 0.9839], ["C", "2i", 0.4167, 0.5298, 0.9245], ["O", "2i", -0.0003, 0.6835, 0.0988], ["O", "2i", 0.2498, 0.9546, 0.3517], ["O", "2i", 0.28, 0.9892, 0.0633], ["O", "2i", 0.3061, 0.5812, 0.3792], ["O", "2i", 0.2829, 0.6279, 0.9469], ["O", "2i", 0.3136, 0.1381, 0.5725], ["O", "2i", 0.3353, 0.1384, 0.8793], ["O", "2i", 0.4238, 0.4735, 0.7927]], "relaxed_in": "r²SCAN+rVV10", "before_relaxation": {"source": "a measured one from the Crystallography Open Database", "space_group": "P-1", "cell": {"a": 6.665, "b": 7.781, "c": 9.076, "alpha": 95.8, "beta": 109.93, "gamma": 93.59}, "sites": [["N", "2i", 0.0653, 0.3744, 0.4087], ["H", "2i", 0.0067, 0.8295, 0.7602], ["H", "2i", 0.0351, 0.7649, 0.455], ["H", "2i", 0.0468, 0.3897, 0.8999], ["H", "2i", 0.0558, 0.2083, 0.8762], ["H", "2i", 0.2096, 0.2801, 0.2617], ["H", "2i", 0.22, 0.7297, 0.6062], ["Yb", "2i", 0.3831, 0.7689, 0.2165], ["C", "2i", 0.0909, 0.6765, 0.5217], ["C", "2i", 0.1229, 0.2325, 0.3177], ["C", "2i", 0.153, 0.5349, 0.4248], ["C", "2i", 0.2469, 0.1062, 0.4228], ["C", "2i", 0.3897, 0.0344, 0.9801], ["C", "2i", 0.4158, 0.5296, 0.9262], ["O", "2i", 0.0084, 0.7096, 0.0947], ["O", "2i", 0.254, 0.9598, 0.3547], ["O", "2i", 0.2798, 0.9917, 0.0613], ["O", "2i", 0.2839, 0.5769, 0.3609], ["O", "2i", 0.2953, 0.6353, 0.9541], ["O", "2i", 0.3302, 0.1529, 0.5666], ["O", "2i", 0.3371, 0.1256, 0.8703], ["O", "2i", 0.4171, 0.4668, 0.7949]]}}, "notes_on_the_results": {"notes": ["DFT reaches this structure both by itself and after a learned potential has taken the relaxation's first steps. No distortion of lower symmetry was looked for, except any that an order of spins or orbitals brings, so the crystal may be unstable against one.", "The magnetic order is undecided, since the lowest states are too close to rank with confidence.", "The band gap is indirect, from a point near k = (0.03, 0.08, 0.33) to the zone-boundary point k = (0, 0.5, −0.5). The least direct gap lies at a point near k = (0.03, 0.08, 0.33). Here k is in the reciprocal axes of the conventional cell."]}, "run_times": {"relaxation_and_ground_state": ["The learned potential PET-MAD, first guess at the structure, which DFT may not use (44 atoms): 23 s on 4 vCPUs (AMD EPYC).", "r²SCAN+rVV10 single point, 29 runs: from 24 s (44 atoms, 36 k-points, light settings) to 15 min (44 atoms, 96 k-points, spin-polarised) on 16 vCPUs (AMD EPYC), summing to 79 min.", "r²SCAN+rVV10 relaxation (44 atoms, 48 k-points, spin-polarised, 12 steps): 14 min on 16 vCPUs (AMD EPYC).", "r²SCAN+rVV10 relaxation (44 atoms, 32 k-points, spin-polarised, 16 steps): 16 min on 32 vCPUs (AMD EPYC).", "r²SCAN+rVV10 relaxation, with its SCF unconverged (44 atoms, 32 k-points, spin-polarised): 3.6 min on 16 vCPUs (AMD EPYC).", "r²SCAN+rVV10 single point with band energies, 3 runs (44 atoms, spin-polarised): from 8.1 min (96 k-points, bands at 52 k-points) to 8.8 min (36 k-points, bands at 13 k-points) on 16 vCPUs (AMD EPYC), summing to 25 min.", "r²SCAN+rVV10+SOC single point with band energies (44 atoms, 36 k-points, bands at 13 k-points): 28 min on 16 vCPUs (AMD EPYC).", "Together these used 48 vCPU-hours."]}}